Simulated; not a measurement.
{"formula": "Ni3Si", "space_group": "Pm-3m", "property": "lattice thermal conductivity", "of": {"temperature_K": 600}, "method": {"name": "the phonons' Boltzmann equation with three-phonon, four-phonon and isotope scattering but none by electrons, and wave-like tunnelling between branches, on forces from r²SCAN", "program": "The DFT code, phono3py 4.13 and FourPhonon 1.3, with our own scripts for the force constants", "known_error": "In our test on six metals, against the lattice's part in published calculations that have the electrons' scattering, three came within 15% and three were about 2 to 4 times too high, and four carbides and nitrides that we checked for their high values were 4 to 9 times too high."}, "notes": ["The conductivity is a mean over directions, for the perfect lattice as it is at 0 K, whether or not that survives to this temperature.", "The force constants were fitted to the forces in 72 randomly displaced supercells, without the long-range forces of Born charges, which need a gap.", "In r²SCAN the crystal has no gap, or one of under 0.1 eV. Heat that electrons carry, which is most of a good metal's, is left out, and so is their scattering of phonons. In our test, InAs, InSb and black phosphorus, whose calculated gaps are under 0.1 eV, came within 13% of their measured conductivities. Cu, TiC and θ-TaN came within 15% of the lattice's part in published calculations that have that scattering, but W was 4 times as high. Al was about 2 to 3.5 times as high as published even without it.", "The strongest bonds set the cubic forces' share, which says little of a loosely held atom.", "The carriers' medians are weighted by the heat that each mode carries, and that of the free path needn't be the product of the other two. These medians follow whichever modes still carry the heat, so more scattering can raise them.", "Branches are counted from the lowest at each wavevector.", "The phonons' mesh has 3,375 wavevectors, and a listed mode's share of the heat is that of all its equivalent wavevectors together. The modes nearest Γ also stand for the longer waves that the mesh misses, so their shares, and those of the lowest frequencies, depend on the mesh.", "Tunnelling between branches is in the conductivity, and is left out of the shares of the heat and of the medians. Tunnelling isn't calculated again for any figure in grains, with one isotope or without four-phonon scattering.", "The grains' walls are taken to scatter every phonon.", "The heat capacity and the diffusivity too are the vibrations' alone.", "The supercells' electrons are smeared by 0.2 eV, which weakens any anomaly that comes from the Fermi surface.", "Wavevectors q are in the reciprocal axes of the conventional cell."], "caution": "Some of these results are doubtful; see the notes after them.", "structure": {"cell": {"a": 3.464}, "sites": [["Ni", "3c", 0, 0.5, 0.5], ["Si", "1a", 0, 0, 0]], "relaxed_in": "r²SCAN", "starting_structure": "a calculated one from the Materials Project"}, "values": {"conductivity_W_per_m_K": 5.6, "isotopically_pure_conductivity_W_per_m_K": 5.6, "conductivity_in_100_nm_grains_W_per_m_K": 4.6, "lattice_thermal_diffusivity_mm2_per_s": 1.4, "isochoric_heat_capacity_MJ_per_m3_K": 3.87, "heat_carriers": {"median_free_path_nm": 7.3, "median_speed_km_per_s": 3.2, "median_lifetime_ps": 1.7, "percent_of_heat_capacity_that_carries_half_the_heat": 2.0}, "frequency_below_which_heat_is_carried_cm-1": {"50%": 111, "90%": 239}, "percent_of_heat_by_frequency_cm-1": {"0 to 50": 20, "50 to 100": 25, "100 to 150": 23, "150 to 200": 14, "200 to 250": 12, "250 to 300": 6, "over 300": 1}, "percent_of_heat_by_branch": {"1": 23, "2": 21, "3": 35, "4": 3, "5": 1, "6": 6, "7 to 12": 12}, "modes_that_carry_the_most_heat": [{"branch": 3, "at": "q = (1/15, 0, 0)", "equivalent_wavevectors": 6, "frequency_cm-1": 43, "speed_km_per_s": 6.6, "lifetime_ps": 31, "percent_of_heat": 8.4}, {"branch": 1, "at": "q = (1/15, 1/15, 0)", "equivalent_wavevectors": 12, "frequency_cm-1": 30, "speed_km_per_s": 3.2, "lifetime_ps": 42, "percent_of_heat": 4.7}, {"branch": 3, "at": "q = (1/15, 1/15, 0)", "equivalent_wavevectors": 12, "frequency_cm-1": 64, "speed_km_per_s": 6.8, "lifetime_ps": 7.2, "percent_of_heat": 3.6}, {"branch": 3, "at": "q = (2/15, 1/15, 0)", "equivalent_wavevectors": 24, "frequency_cm-1": 97, "speed_km_per_s": 6.3, "lifetime_ps": 3.6, "percent_of_heat": 2.4}, {"branch": 2, "at": "q = (1/15, 0, 0)", "equivalent_wavevectors": 6, "frequency_cm-1": 27, "speed_km_per_s": 4.2, "lifetime_ps": 16, "percent_of_heat": 1.7}, {"branch": 1, "at": "q = (1/15, 0, 0)", "equivalent_wavevectors": 6, "frequency_cm-1": 27, "speed_km_per_s": 4.2, "lifetime_ps": 16, "percent_of_heat": 1.7}, {"branch": 1, "at": "q = (2/15, 1/15, 0)", "equivalent_wavevectors": 24, "frequency_cm-1": 51, "speed_km_per_s": 3.8, "lifetime_ps": 6.8, "percent_of_heat": 1.7}, {"branch": 2, "at": "q = (1/15, 1/15, 0)", "equivalent_wavevectors": 12, "frequency_cm-1": 38, "speed_km_per_s": 4.2, "lifetime_ps": 8.4, "percent_of_heat": 1.6}], "heat_capacity_weighted_anharmonic_linewidth_percent_of_frequency": 4.4, "cubic_forces_at_classical_thermal_displacements_percent_of_harmonic": 21, "four_phonon_percent_of_heat_carrying_phonons_scattering": 12, "tunnelling_percent_of_conductivity": 7}, "ground_state": {"method": "r²SCAN", "program": "dft", "energy_above_hull_meV_per_atom": 0, "magnetic_order": "none"}, "notes_on_the_results": {"notes": ["The conductivity would be 13% higher without four-phonon scattering, and 1% lower in the relaxation-time approximation.", "Our own correction for the longest sound waves, which phono3py's mesh samples poorly, gives 9% of the conductivity.", "At 600 K its phonons are strongly damped. Heat then also shifts their frequencies, which is left out, and can change the value by a third or more.", "A separate calculation of its harmonic spectrum, by frozen waves, found no imaginary mode at its own wavevectors.", "The remaining notes are on the crystal's structure and ground state.", "Learned potentials relaxed some other structures of this formula and put them higher, and DFT didn't calculate them, so one may still be lower."]}, "run_times": {"this_property": ["Drawing of randomly displaced supercells: 1 s on 4 vCPUs (Intel Xeon).", "r²SCAN single point, 68 runs: from 18 s (24 atoms, 60 k-points) to 3.5 min (32 atoms, 150 k-points) on 16 vCPUs, summing to 68 min.", "r²SCAN single point, 8 runs (16 atoms): from 34 s (4×4×4 k-mesh) to 1.9 min (112 k-points) on 4 vCPUs, summing to 12 min.", "phono3py and FourPhonon, phonon Boltzmann transport with three-phonon scattering and randomly sampled four-phonon processes, after a fit of force constants to given forces (4 atoms, 3,375 three-phonon q-points): 2.1 min on 16 vCPUs (AMD EPYC).", "Together these used 20 vCPU-hours."]}}